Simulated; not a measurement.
{"material": "amorphous Si₇₀N₃₀ at 2.320 g/cm³", "nominal_atomic_percent": {"N": 30.0, "Si": 70.0}, "how_its_cells_were_made": "Learned potentials (NEPs) cooled 6 melts of about 100 atoms (starting temperature 2900 to 3300 K) at 5.1 to 5.8 K/ps, at the stated density. Of several coolings of each, the amorphous one of lowest energy was annealed by the learned potential PET-MAD. The amorphous ones were 6 from NEP89. VASP, in r²SCAN+rVV10 without spin, then relaxed each glass's atoms at 0 K. Springs hindered gas molecules from forming while it was hot. The density is an input. So fast a quench leaves far more dangling bonds than a real film has, and the composition may really crystallise or unmix.", "cell": "Number 4 of 6. One cell's values scatter about the glass's.", "atoms_in_the_cell": {"N": 30, "Si": 70}, "structure": {"method": "A learned potential's quench, last relaxed in r²SCAN+rVV10 by our DFT code.", "cubic_cell_side_angstrom": 11.953, "positions_angstrom": {"N": [[7.9, 8.81, 7.85], [11.13, 5.25, 9.64], [1.17, 4.52, 11.53], [8.2, 7.5, 5.3], [4.36, 6.22, 9.03], [8.3, 10.23, 10.31], [2.06, 9.0, 7.83], [2.99, 2.19, 11.73], [5.12, 8.61, 7.72], [10.81, 11.83, 10.44], [0.8, 11.67, 8.37], [6.47, 8.04, 10.07], [9.84, 6.71, 7.4], [3.78, 8.62, 10.13], [11.66, 9.16, 9.41], [10.38, 9.48, 11.9], [6.08, 4.06, 9.17], [10.06, 2.74, 10.87], [7.0, 6.33, 7.77], [1.67, 11.12, 5.75], [9.39, 7.57, 10.01], [0.74, 2.07, 10.06], [8.94, 11.7, 0.6], [11.69, 7.09, 11.71], [1.51, 6.83, 9.63], [8.8, 4.69, 9.05], [3.46, 10.96, 8.19], [3.36, 3.53, 9.66], [5.62, 10.51, 11.35], [6.64, 9.8, 5.49]], "Si": [[4.2, 0.56, 8.47], [5.27, 8.79, 11.12], [5.09, 3.44, 2.21], [6.93, 11.34, 10.47], [6.76, 11.44, 4.88], [0.89, 1.52, 8.36], [6.33, 11.77, 8.29], [7.57, 0.88, 6.75], [11.64, 8.29, 4.67], [4.27, 2.15, 10.5], [11.79, 0.86, 1.7], [9.76, 6.16, 9.06], [3.42, 10.06, 1.98], [0.81, 8.03, 8.49], [2.99, 0.87, 3.13], [8.49, 2.9, 4.26], [8.58, 2.99, 11.87], [0.43, 5.86, 10.67], [4.44, 4.51, 8.69], [5.64, 5.04, 0.54], [6.95, 8.41, 4.45], [11.33, 1.47, 11.07], [10.79, 2.33, 7.54], [6.99, 3.14, 6.22], [1.4, 11.17, 2.49], [1.49, 7.66, 3.16], [9.85, 0.15, 7.3], [5.02, 11.62, 3.2], [11.65, 7.3, 1.58], [10.58, 11.9, 5.07], [3.06, 2.61, 1.46], [1.95, 3.17, 10.7], [10.82, 8.31, 10.77], [9.6, 10.85, 11.26], [10.22, 3.72, 9.41], [1.79, 5.32, 3.54], [3.57, 6.18, 0.4], [4.69, 11.44, 0.53], [11.83, 5.17, 4.94], [0.43, 10.49, 4.62], [10.51, 5.67, 2.98], [8.65, 0.43, 3.84], [10.66, 3.21, 5.34], [5.74, 7.24, 8.63], [5.9, 1.22, 1.68], [4.16, 4.8, 4.11], [11.45, 6.98, 6.66], [2.94, 1.97, 7.04], [9.43, 7.5, 4.02], [7.72, 0.89, 0.23], [1.91, 10.72, 7.43], [9.85, 11.54, 2.08], [4.49, 8.02, 1.43], [4.52, 3.74, 6.36], [11.35, 10.92, 9.03], [1.97, 4.67, 1.23], [7.18, 6.12, 1.97], [5.43, 6.85, 3.41], [8.27, 7.33, 6.99], [11.93, 1.66, 4.15], [1.99, 0.85, 5.22], [3.69, 9.27, 8.49], [7.34, 4.63, 8.12], [8.7, 4.28, 2.22], [3.19, 6.96, 10.14], [10.14, 9.18, 1.66], [8.02, 8.36, 2.28], [6.47, 9.64, 7.25], [6.33, 3.53, 10.84], [8.06, 8.66, 9.61]]}}, "density": {"method": "It's an input.", "g_per_cm3": 2.32}, "pressure": {"method": "The static pressure at that density, in r²SCAN+rVV10 by our DFT code.", "known_error": "It was within 1.5 GPa of VASP's in 19 films. It depends on the quench, and isn't a prediction of a deposited film's stress.", "gpa": -4.6}, "thermal_conductivity": {"method": "Calculated by the harmonic theory of Allen and Feldman, in r²SCAN+rVV10 without spin, by our plane-wave PAW DFT code. That relaxed the cell's atoms again at its volume, to 0.003 eV/Å, and found its force constants by perturbation theory, at 500 eV and the k-point (¼, ¼, ¼). They were interpolated to 4×4×4 wavevectors, with the long-ranged forces of the Born charges. A mode's diffusivity sums its couplings to the others by the heat flux, and we gave that sum's delta function a Gaussian's standard deviation of 1.3 meV, which is four spacings of the lower half of the modes. The modes have Bose–Einstein statistics, and the structure is frozen at every temperature. Anharmonicity, the long free paths of sound waves, any electrons' heat and a film's interfaces are left out.", "known_error": "It failed its check, and can read far too low. For 17 films of silicon nitride, silicon and carbon at room temperature, it gave a median 0.7 of the measured value, and 0.4 to 1.0 for eight in ten. It told them apart no better than one constant does. Hydrogenated silicon came out at a third of the measured value, and a bulk diamond-like carbon at under a tenth. Three carbon films read 0.8 to 1.5 at room temperature, and 0.4 to 0.9 at 100 K.", "cautions": ["Some of these results are doubtful; see the notes after them."], "at_300_k_w_per_m_k": 0.772, "along_x_y_and_z_at_300_k_w_per_m_k": [0.834, 0.766, 0.715], "by_temperature_w_per_m_k": {"100 K": 0.399, "150 K": 0.56, "200 K": 0.662, "250 K": 0.728, "300 K": 0.772, "400 K": 0.825, "500 K": 0.853, "600 K": 0.871}, "notes_on_the_results": {"cautions": ["In this cell, halving or doubling the Gaussian changes the value at 100 K by 18%."]}}, "dielectric_response": {"method": "Perturbation theory in r²SCAN+rVV10 by our DFT code, on a shifted 2×2×2 mesh, with the ions' part from the harmonic modes at Γ. One soft mode can dominate that part in a cell.", "known_error": "These weren't checked against measurements, and defect levels in a quenched cell's gap can inflate them. In 16 cells the electronic constant was a median 7% above that of a method in VASP, and the static one 11%.", "electronic_dielectric_constant": 10.8, "static_dielectric_constant": 13.7, "mean_born_charges_e": {"N": -3.15, "Si": 1.35}}, "notes_on_the_results": {"remarks": ["The cells that count have small voids, as 2% of their volume lies over 2.5 Å from any atom."]}, "run_times": ["r²SCAN+rVV10 relaxation, perturbation theory with a field and Allen–Feldman sums in our DFT code (100 atoms): 882 s on 16 vCPUs (AMD EPYC)."]}